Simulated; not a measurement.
{"material": "VPt on AlGaN₂(10-10)", "family": "contacts to nitride semiconductors", "design": {"semiconductor": "AlGaN2", "face": "(10-10)", "contact": "VPt"}, "name": "VPt on AlGaN₂(10-10)", "semiconductor": "AlGaN2", "semiconductor_face": "(10-10)", "contact": "VPt", "contact_structure": "relaxed from COD 1538690", "contact_space_group": "P4/mmm", "spin": "none, so any magnetic order is left out", "terminating_element": null, "segregated_element": null, "method": "Periodic cells of alternating semiconductor and contact, each with two interfaces and its own orientation of the contact, which takes the strain. The learned potential PET-MAD chose each cell's endings and arrangement. Our DFT code then relaxed all but the semiconductor's middle in r²SCAN (PAW, 480 eV). A barrier joins r²SCAN's Fermi level to the bulk's HSE06 band edges through the electrostatic potential in that middle, with spin–orbit coupling in the valence edge. It is the named face's, and the interface energy is the mean of that face's and the opposite one's. The interface energy is against the bulk semiconductor and the strained contact, whose strain energy is the learned potential's, at the chemical potentials given, which are in the middle of any range that is left free, and against the pure element for any added atoms. That with no reservoir has each cell at the potentials that favour it least, of those that the two crystals allow with the difference between the two mixed elements held as given. A relaxation has settled once its forces are under 0.12 eV/Å and the next step promises under 0.03 eV, or once they are under 0.35 eV/Å and two steps have gained under 0.03 eV.", "check_against_measurements": {"summary": "This method failed its comparison with measurements on such contacts. Against published electron barriers of 13 contacts on GaN and AlN, it was 1.16 eV off (root mean square), though studies of n-type and p-type layers differ by more than that among themselves. Within one study, the difference between two contacts was 1.00 eV off, which is worse than the 0.42 eV of predicting none. AlGaN₂, BN, most compounds and interface energies are unchecked. That comparison came before the search was made to favour stoichiometric faces, and a rerun of most of its cases was still worse than predicting none. The calculated gaps of GaN and AlN are 3.15 and 5.61 eV, against a measured 3.43 (Liu et al., MRS Proceedings) and 6.02 (Physical Review B 82, 075208, 2010). So these values are this method's, and aren't known to be a real contact's.", "properties": {}}, "notes": ["this face is nonpolar, but the ordered crystal's two sides differ, so the barrier is one side's, and is rough, as the potential's slope in the semiconductor's middle is followed in a straight line to the face", "every interface is clean and at 0 K; the search lets the outer 3 to 4 Å of each crystal mix, which for a reactive metal can take up most or all of the contact, as that may be only 11 Å thick", "the search is short and can miss the lowest arrangement, and the barriers have no image lowering or band bending", "the k-mesh is shifted to leave out the zone's centre, so states at a band's very edge aren't sampled; a negative barrier means that the Fermi level lies in the band, and its size is rough", "VASP supplied the band edges' small steps from the k-mesh to the true extrema, and the spin–orbit shift", "the two mixed elements' chemical potentials differ as the energies of formation of AlN and GaN do, or as nearly as the contact allows", "in choosing the cells, any more or less N than a stoichiometric face has was priced at whichever end of the semiconductor's range of chemical potentials favours it least", "AlGaN₂ is an ordered crystal, which stands for the alloy with equal parts"], "caution": "Some of these results are doubtful; see the notes after them.", "electron_barrier_eV": 1.99, "hole_barrier_eV": 2.19, "hse06_band_gap_eV": 4.18, "interface_energy_J_per_m2": 1.54, "interface_energy_with_no_reservoir_J_per_m2": 1.76, "values_are": "means over the cells", "cells_without_a_result": 0, "barrier_standard_error_eV": 0.22, "barrier_standard_error_is": "from these cells' scatter", "chemical_potentials_against_the_elements_eV": {"Al": -2.6, "Ga": -0.65, "N": -0.65, "V": -0.62, "Pt": -0.62}, "cells": [{"contact_face": "(101)", "contact_strains_percent": [1.1, -6.2], "area_angstrom2": 48.1, "formula": "Al27Ga30N57Pt24V22", "electron_barrier_eV": 1.34, "hole_barrier_eV": 2.84, "interface_energy_J_per_m2": 1.47, "rough_electron_barrier_at_the_opposite_face_eV": 1.47, "k_mesh": [6, 4, 1], "largest_force_eV_per_angstrom": 0.097, "relaxation_settled": true, "thickest_mixed_layer_angstrom": 2.4, "contact_atoms": 46, "contact_atoms_over_3.6_angstrom_from_the_semiconductors": 27, "structure_from_the_learned_potential": {"lattice_angstrom": [[0.0, 5.098, 0.0], [-9.436, 0.0, 0.0], [-3.812, 1.328, 39.866]], "species": ["V", "V", "V", "V", "Pt", "Pt", "Pt", "Pt", "Pt", "Pt", "Pt", "Pt", "V", "V", "Ga", "Ga", "N", "N", "N", "Ga", "N", "N", "Al", "Al", "N", "Al", "N", "Ga", "Ga", "N", "N", "Ga", "N", "Al", "N", "Al", "N", "Al", "N", "N", "N", "Ga", "Ga", "Ga", "Al", "N", "Al", "N", "Al", "N", "Ga", "N", "Ga", "N", "Ga", "N", "Al", "N", "Al", "N", "Al", "N", "Ga", "N", "Ga", "N", "Ga", "N", "Al", "N", "Al", "N", "Al", "N", "Ga", "N", "Ga", "N", "Ga", "N", "Al", "N", "Al", "N", "Al", "N", "Ga", "N", "Ga", "N", "Ga", "N", "Al", "N", "Al", "N", "Al", "N", "Ga", "N", "Ga", "N", "Ga", "N", "Al", "Al", "Al", "N", "N", "N", "N", "N", "N", "Ga", "Ga", "Ga", "Al", "Al", "Al", "N", "N", "N", "N", "N", "V", "N", "Ga", "Ga", "V", "V", "V", "Ga", "Pt", "Pt", "Pt", "Pt", "Pt", "Pt", "Pt", "Pt", "V", "V", "V", "V", "V", "V", "V", "V", "Pt", "Pt", "Pt", "Pt", "V", "V", "V", "V", "Pt", "Pt", "Pt", "Pt"], "cartesian_positions_angstrom": [[-0.009, 3.096, -17.196], [-2.391, 1.756, -17.163], [-4.796, 0.432, -17.121], [-7.077, 4.307, -17.092], [-7.114, 1.684, -16.933], [-4.708, 2.94, -16.901], [-2.374, 4.321, -16.927], [-0.057, 0.532, -16.528], [-1.382, 2.74, -14.97], [-8.09, 3.276, -14.94], [-3.697, 1.287, -14.906], [-5.601, 4.499, -14.827], [-7.875, 0.678, -14.23], [-1.359, 0.133, -14.205], [-3.349, 3.31, -13.418], [-6.21, 2.636, -13.279], [-2.856, 0.211, -13.209], [-6.452, 0.654, -13.134], [-9.368, 0.517, -13.042], [-9.431, 2.56, -13.011], [-3.166, 3.211, -11.428], [-6.297, 3.206, -11.414], [-6.293, 5.096, -11.347], [-3.122, 5.108, -11.318], [-0.004, 3.192, -11.252], [-9.421, 5.073, -11.235], [-4.712, 0.584, -10.484], [-4.715, 2.547, -10.489], [-1.629, 2.533, -10.441], [-1.574, 0.578, -10.415], [-7.84, 0.567, -10.407], [-7.824, 2.524, -10.412], [-4.72, 3.205, -8.669], [-4.717, 5.1, -8.633], [-1.588, 3.206, -8.637], [-1.578, 5.098, -8.591], [-7.854, 3.204, -8.621], [-7.851, 5.095, -8.586], [-3.156, 0.58, -7.723], [-6.276, 0.58, -7.719], [-9.435, 0.576, -7.715], [-0.005, 2.542, -7.717], [-3.158, 2.546, -7.716], [-6.278, 2.544, -7.712], [-6.286, 0.008, -5.892], [-6.288, 3.212, -5.91], [-3.148, 0.009, -5.894], [-3.148, 3.212, -5.912], [-9.436, 0.007, -5.889], [-9.438, 3.21, -5.912], [-7.864, 2.55, -4.994], [-7.864, 0.584, -4.994], [-4.718, 2.55, -4.994], [-4.718, 0.584, -4.994], [-1.573, 2.55, -4.994], [-1.573, 0.584, -4.994], [-4.718, 0.012, -3.178], [-4.718, 3.217, -3.178], [-1.573, 0.012, -3.178], [-1.573, 3.217, -3.178], [-7.864, 0.012, -3.178], [-7.864, 3.217, -3.178], [-6.291, 2.55, -2.27], [-6.291, 0.584, -2.27], [-3.145, 2.55, -2.27], [-3.145, 0.584, -2.27], [-9.436, 2.55, -2.27], [-9.436, 0.584, -2.27], [-3.145, 0.012, -0.454], [-3.145, 3.217, -0.454], [-9.436, 0.012, -0.454], [-9.436, 3.217, -0.454], [-6.291, 0.012, -0.454], [-6.291, 3.217, -0.454], [-4.718, 2.55, 0.454], [-4.718, 0.584, 0.454], [-1.573, 2.55, 0.454], [-1.573, 0.584, 0.454], [-7.864, 2.55, 0.454], [-7.864, 0.584, 0.454], [-1.573, 0.012, 2.27], [-1.573, 3.217, 2.27], [-7.864, 0.012, 2.27], [-7.864, 3.217, 2.27], [-4.718, 0.012, 2.27], [-4.718, 3.217, 2.27], [-3.145, 2.55, 3.178], [-3.145, 0.584, 3.178], [-9.436, 2.55, 3.178], [-9.436, 0.584, 3.178], [-6.291, 2.55, 3.178], [-6.291, 0.584, 3.178], [-9.436, 0.012, 4.994], [-9.436, 3.217, 4.994], [-6.291, 0.012, 4.994], [-6.291, 3.217, 4.994], [-3.145, 0.012, 4.994], [-3.145, 3.217, 4.994], [-1.573, 2.554, 5.893], [-1.574, 0.588, 5.915], [-7.863, 2.549, 5.889], [-7.862, 0.586, 5.903], [-4.718, 2.553, 5.891], [-4.719, 0.59, 5.901], [-4.722, 5.113, 7.692], [-7.855, 5.101, 7.692], [-1.574, 5.114, 7.714], [-4.718, 3.221, 7.732], [-7.868, 3.209, 7.732], [-1.572, 3.218, 7.741], [-6.288, 0.586, 8.608], [-3.169, 0.597, 8.615], [-9.414, 0.571, 8.612], [-9.434, 2.528, 8.606], [-3.15, 2.558, 8.615], [-6.291, 2.546, 8.623], [-6.29, 5.114, 10.392], [-9.4, 5.122, 10.422], [-3.168, 0.096, 10.432], [-6.307, 3.228, 10.444], [-3.114, 3.286, 10.499], [-0.017, 3.212, 10.508], [-1.555, 0.816, 11.039], [-7.831, 0.534, 11.312], [-1.566, 2.541, 11.3], [-4.751, 0.698, 11.323], [-4.746, 2.75, 11.465], [-7.826, 2.53, 11.494], [-7.582, 4.948, 13.151], [-4.948, 0.79, 13.207], [-0.274, 3.576, 13.558], [-2.637, 2.292, 13.67], [-5.001, 3.465, 13.89], [-7.403, 2.369, 13.98], [-2.651, 4.837, 14.034], [-0.271, 1.026, 14.053], [-6.201, 0.346, 15.609], [-8.548, 4.197, 15.883], [-3.869, 1.639, 15.894], [-1.455, 2.93, 15.939], [-3.889, 4.162, 16.226], [-6.19, 2.887, 16.242], [-8.496, 1.63, 16.253], [-1.461, 0.353, 16.261], [-7.747, 0.405, 18.313], [-5.39, 1.682, 18.301], [-0.671, 4.227, 18.291], [-3.038, 2.955, 18.305], [-7.76, 2.986, 18.347], [-5.418, 4.276, 18.321], [-0.687, 1.699, 18.355], [-3.054, 0.432, 18.319], [-7.012, 4.319, 20.65], [-4.65, 0.532, 20.623], [-9.379, 3.027, 20.659], [-2.286, 1.787, 20.633], [-7.001, 1.762, 20.598], [-4.632, 3.037, 20.597], [-9.351, 0.465, 20.605], [-2.282, 4.322, 20.586]]}, "structure_relaxed_in_r2scan": {"lattice_angstrom": [[0.0, 5.098, 0.0], [-9.436, 0.0, 0.0], [-3.733, 1.323, 39.789]], "species": ["V", "V", "V", "V", "Pt", "Pt", "Pt", "Pt", "Pt", "Pt", "Pt", "Pt", "V", "V", "Ga", "Ga", "N", "N", "N", "Ga", "N", "N", "Al", "Al", "N", "Al", "N", "Ga", "Ga", "N", "N", "Ga", "N", "Al", "N", "Al", "N", "Al", "N", "N", "N", "Ga", "Ga", "Ga", "Al", "N", "Al", "N", "Al", "N", "Ga", "N", "Ga", "N", "Ga", "N", "Al", "N", "Al", "N", "Al", "N", "Ga", "N", "Ga", "N", "Ga", "N", "Al", "N", "Al", "N", "Al", "N", "Ga", "N", "Ga", "N", "Ga", "N", "Al", "N", "Al", "N", "Al", "N", "Ga", "N", "Ga", "N", "Ga", "N", "Al", "N", "Al", "N", "Al", "N", "Ga", "N", "Ga", "N", "Ga", "N", "Al", "Al", "Al", "N", "N", "N", "N", "N", "N", "Ga", "Ga", "Ga", "Al", "Al", "Al", "N", "N", "N", "N", "N", "V", "N", "Ga", "Ga", "V", "V", "V", "Ga", "Pt", "Pt", "Pt", "Pt", "Pt", "Pt", "Pt", "Pt", "V", "V", "V", "V", "V", "V", "V", "V", "Pt", "Pt", "Pt", "Pt", "V", "V", "V", "V", "Pt", "Pt", "Pt", "Pt"], "cartesian_positions_angstrom": [[-0.02, 3.059, -17.192], [-2.397, 1.781, -17.155], [-4.783, 0.484, -17.12], [-7.098, 4.304, -17.074], [-7.124, 1.686, -16.838], [-4.73, 2.972, -16.83], [-2.41, 4.351, -16.9], [-0.07, 0.504, -16.492], [-1.358, 2.769, -14.98], [-8.097, 3.334, -14.9], [-3.676, 1.295, -14.895], [-5.649, 4.603, -14.82], [-7.902, 0.728, -14.2], [-1.374, 0.114, -14.164], [-3.352, 3.302, -13.429], [-6.165, 2.666, -13.313], [-2.92, 0.199, -13.218], [-6.436, 0.699, -13.132], [-9.403, 0.55, -13.011], [-9.451, 2.59, -13.008], [-3.156, 3.219, -11.403], [-6.291, 3.228, -11.409], [-6.296, 5.115, -11.365], [-3.124, 5.113, -11.331], [-0.001, 3.206, -11.234], [-9.425, 5.082, -11.23], [-4.713, 0.597, -10.476], [-4.716, 2.56, -10.5], [-1.625, 2.542, -10.441], [-1.579, 0.588, -10.402], [-7.839, 0.583, -10.4], [-7.817, 2.538, -10.43], [-4.72, 3.211, -8.658], [-4.717, 5.108, -8.644], [-1.586, 3.21, -8.62], [-1.581, 5.103, -8.597], [-7.851, 3.21, -8.616], [-7.849, 5.102, -8.597], [-3.156, 0.586, -7.714], [-6.276, 0.585, -7.712], [-9.434, 0.581, -7.71], [-0.001, 2.545, -7.725], [-3.159, 2.549, -7.72], [-6.277, 2.548, -7.718], [-6.286, 0.009, -5.899], [-6.288, 3.212, -5.902], [-3.149, 0.009, -5.9], [-3.148, 3.212, -5.903], [-9.436, 0.007, -5.896], [-9.436, 3.21, -5.906], [-7.864, 2.55, -4.994], [-7.864, 0.584, -4.994], [-4.718, 2.55, -4.994], [-4.718, 0.584, -4.994], [-1.573, 2.55, -4.994], [-1.573, 0.584, -4.994], [-4.718, 0.012, -3.178], [-4.718, 3.217, -3.178], [-1.573, 0.012, -3.178], [-1.573, 3.217, -3.178], [-7.864, 0.012, -3.178], [-7.864, 3.217, -3.178], [-6.291, 2.55, -2.27], [-6.291, 0.584, -2.27], [-3.145, 2.55, -2.27], [-3.145, 0.584, -2.27], [-9.436, 2.55, -2.27], [-9.436, 0.584, -2.27], [-3.145, 0.012, -0.454], [-3.145, 3.217, -0.454], [-9.436, 0.012, -0.454], [-9.436, 3.217, -0.454], [-6.291, 0.012, -0.454], [-6.291, 3.217, -0.454], [-4.718, 2.55, 0.454], [-4.718, 0.584, 0.454], [-1.573, 2.55, 0.454], [-1.573, 0.584, 0.454], [-7.864, 2.55, 0.454], [-7.864, 0.584, 0.454], [-1.573, 0.012, 2.27], [-1.573, 3.217, 2.27], [-7.864, 0.012, 2.27], [-7.864, 3.217, 2.27], [-4.718, 0.012, 2.27], [-4.718, 3.217, 2.27], [-3.145, 2.55, 3.178], [-3.145, 0.584, 3.178], [-9.436, 2.55, 3.178], [-9.436, 0.584, 3.178], [-6.291, 2.55, 3.178], [-6.291, 0.584, 3.178], [-9.436, 0.012, 4.994], [-9.436, 3.217, 4.994], [-6.291, 0.012, 4.994], [-6.291, 3.217, 4.994], [-3.145, 0.012, 4.994], [-3.145, 3.217, 4.994], [-1.576, 2.551, 5.904], [-1.574, 0.587, 5.908], [-7.862, 2.545, 5.894], [-7.861, 0.585, 5.89], [-4.715, 2.552, 5.907], [-4.717, 0.589, 5.898], [-4.71, 5.114, 7.708], [-7.849, 5.095, 7.694], [-1.573, 5.11, 7.726], [-4.704, 3.219, 7.733], [-7.858, 3.202, 7.714], [-1.574, 3.212, 7.73], [-6.284, 0.587, 8.597], [-3.159, 0.601, 8.628], [-9.407, 0.566, 8.594], [-9.431, 2.518, 8.6], [-3.139, 2.565, 8.662], [-6.283, 2.544, 8.63], [-6.274, 5.111, 10.396], [-9.386, 5.105, 10.418], [-3.148, 0.101, 10.474], [-6.297, 3.227, 10.426], [-3.087, 3.29, 10.518], [0.013, 3.206, 10.434], [-1.514, 0.804, 11.057], [-7.822, 0.508, 11.311], [-1.491, 2.536, 11.343], [-4.755, 0.715, 11.319], [-4.73, 2.766, 11.47], [-7.828, 2.53, 11.496], [-7.586, 4.969, 13.155], [-5.086, 0.816, 13.201], [-0.416, 3.505, 13.561], [-2.737, 2.298, 13.715], [-5.082, 3.49, 13.874], [-7.483, 2.368, 13.958], [-2.738, 4.858, 14.007], [-0.333, 0.989, 14.016], [-6.296, 0.371, 15.599], [-8.634, 4.203, 15.827], [-3.974, 1.658, 15.863], [-1.533, 2.952, 15.946], [-3.948, 4.192, 16.23], [-6.291, 2.914, 16.237], [-8.616, 1.619, 16.271], [-1.572, 0.385, 16.277], [-7.804, 0.45, 18.256], [-5.436, 1.745, 18.213], [-0.709, 4.278, 18.224], [-3.082, 3.015, 18.223], [-7.819, 3.023, 18.326], [-5.497, 4.342, 18.273], [-0.747, 1.747, 18.38], [-3.119, 0.49, 18.318], [-7.004, 4.333, 20.675], [-4.634, 0.551, 20.711], [-9.373, 3.046, 20.704], [-2.298, 1.792, 20.76], [-6.982, 1.773, 20.514], [-4.628, 3.076, 20.469], [-9.336, 0.48, 20.555], [-2.26, 4.331, 20.492]]}}, {"contact_face": "(001)", "contact_strains_percent": [5.6, -6.4], "area_angstrom2": 64.1, "formula": "Al36Ga40N76Pt35V32", "electron_barrier_eV": 2.29, "hole_barrier_eV": 1.89, "interface_energy_J_per_m2": 1.5, "rough_electron_barrier_at_the_opposite_face_eV": 1.41, "k_mesh": [4, 4, 1], "largest_force_eV_per_angstrom": 0.066, "relaxation_settled": true, "thickest_mixed_layer_angstrom": 0.0, "contact_atoms": 67, "contact_atoms_over_3.6_angstrom_from_the_semiconductors": 45, "structure_from_the_learned_potential": {"lattice_angstrom": [[-6.291, 0.0, 0.0], [-3.145, -10.195, 0.0], [0.657, 1.159, 41.166]], "species": ["Pt", "Pt", "Pt", "Pt", "Pt", "Pt", "Pt", "Pt", "Pt", "V", "V", "V", "V", "Ga", "Ga", "Ga", "Ga", "N", "N", "N", "N", "N", "N", "N", "N", "Al", "Al", "Al", "Al", "Ga", "Ga", "Ga", "Ga", "N", "N", "N", "N", "N", "N", "N", "N", "Al", "Al", "Al", "Al", "N", "N", "N", "N", "Ga", "Ga", "Ga", "Ga", "Al", "N", "Al", "N", "Al", "N", "Al", "N", "Ga", "N", "Ga", "N", "Ga", "N", "Ga", "N", "Al", "N", "Al", "N", "Al", "N", "Al", "N", "Ga", "N", "Ga", "N", "Ga", "N", "Ga", "N", "Al", "N", "Al", "N", "Al", "N", "Al", "N", "Ga", "N", "Ga", "N", "Ga", "N", "Ga", "N", "Al", "N", "Al", "N", "Al", "N", "Al", "N", "Ga", "N", "Ga", "N", "Ga", "N", "Ga", "N", "Al", "N", "Al", "N", "Al", "N", "Al", "N", "Ga", "N", "Ga", "N", "Ga", "N", "Ga", "N", "Al", "Al", "Al", "Al", "N", "N", "N", "N", "N", "N", "Ga", "N", "Ga", "Ga", "N", "Ga", "Al", "N", "Al", "N", "N", "Al", "N", "Al", "N", "N", "N", "N", "Ga", "Ga", "Ga", "Ga", "V", "Pt", "Pt", "Pt", "Pt", "Pt", "Pt", "Pt", "Pt", "V", "V", "V", "V", "V", "V", "V", "V", "V", "Pt", "Pt", "Pt", "Pt", "Pt", "Pt", "Pt", "Pt", "Pt", "V", "V", "V", "V", "V", "V", "V", "V", "V", "Pt", "Pt", "Pt", "Pt", "Pt", "Pt", "Pt", "Pt", "Pt", "V", "V", "V", "V", "V", "V", "V", "V", "V"], "cartesian_positions_angstrom": [[-6.376, -4.438, -16.1], [-6.038, -10.103, -16.137], [-3.606, -9.006, -16.09], [-3.931, -3.297, -15.985], [-2.513, -5.559, -15.96], [-5.35, -1.068, -15.93], [-7.443, -7.805, -15.761], [-4.879, -6.801, -15.177], [-1.541, -2.068, -15.056], [-7.861, -9.637, -14.046], [-4.712, -4.65, -13.972], [-1.583, -4.317, -13.955], [-4.699, -9.94, -13.967], [-3.091, -7.43, -13.471], [-6.349, -7.494, -13.327], [-6.027, -2.281, -13.32], [-3.364, -2.307, -13.315], [-6.286, -9.596, -13.036], [-3.124, -9.574, -13.04], [-6.296, -4.449, -13.011], [-3.151, -4.44, -12.993], [-3.146, -6.985, -11.491], [-6.302, -6.982, -11.443], [-6.28, -1.873, -11.406], [-3.152, -1.878, -11.401], [-3.146, -0.005, -11.236], [-6.294, -5.104, -11.237], [-6.283, 0.002, -11.238], [-3.146, -5.114, -11.234], [-4.712, -7.649, -10.512], [-7.878, -7.648, -10.5], [-1.57, -2.556, -10.496], [-4.718, -2.555, -10.454], [-4.715, -9.607, -10.402], [-7.861, -9.604, -10.393], [-1.575, -4.522, -10.392], [-4.72, -4.523, -10.389], [-4.717, -6.992, -8.683], [-7.869, -6.989, -8.676], [-1.572, -1.893, -8.667], [-4.718, -1.889, -8.646], [-1.571, 0.001, -8.583], [-7.864, -5.096, -8.577], [-4.719, -5.1, -8.576], [-4.717, 0.004, -8.577], [-3.146, -9.614, -7.706], [-6.289, -9.614, -7.707], [-3.147, -4.518, -7.704], [-6.292, -4.519, -7.704], [-6.291, -7.65, -7.737], [-3.148, -7.651, -7.732], [-3.141, -2.552, -7.723], [-6.294, -2.553, -7.722], [-3.145, -5.091, -5.884], [-3.146, -6.986, -5.921], [-6.29, -5.092, -5.884], [-6.291, -6.986, -5.924], [-3.145, -10.188, -5.885], [-6.292, -1.887, -5.914], [-6.29, -10.187, -5.886], [-3.145, -1.886, -5.915], [-4.718, -7.645, -4.994], [-4.718, -9.611, -4.994], [-7.864, -7.645, -4.994], [-7.864, -9.611, -4.994], [-1.573, -2.548, -4.994], [-1.573, -4.514, -4.994], [-4.718, -2.548, -4.994], [-4.718, -4.514, -4.994], [-1.573, -5.086, -3.178], [-7.864, -6.978, -3.178], [-4.718, -5.086, -3.178], [-4.718, -6.978, -3.178], [-7.864, -10.184, -3.178], [-4.718, -1.881, -3.178], [-4.718, -10.184, -3.178], [-1.573, -1.881, -3.178], [-3.145, -7.645, -2.27], [-3.145, -9.611, -2.27], [-6.291, -7.645, -2.27], [-6.291, -9.611, -2.27], [-6.291, -2.548, -2.27], [-6.291, -4.514, -2.27], [-3.145, -2.548, -2.27], [-3.145, -4.514, -2.27], [-6.291, -5.086, -0.454], [-6.291, -6.978, -0.454], [-3.145, -5.086, -0.454], [-3.145, -6.978, -0.454], [-6.291, -10.184, -0.454], [-3.145, -1.881, -0.454], [-3.145, -10.184, -0.454], [-6.291, -1.881, -0.454], [-7.864, -7.645, 0.454], [-7.864, -9.611, 0.454], [-4.718, -7.645, 0.454], [-4.718, -9.611, 0.454], [-4.718, -2.548, 0.454], [-4.718, -4.514, 0.454], [-1.573, -2.548, 0.454], [-1.573, -4.514, 0.454], [-4.718, -5.086, 2.27], [-4.718, -6.978, 2.27], [-1.573, -5.086, 2.27], [-7.864, -6.978, 2.27], [-4.718, -10.184, 2.27], [-1.573, -1.881, 2.27], [-7.864, -10.184, 2.27], [-4.718, -1.881, 2.27], [-6.291, -7.645, 3.178], [-6.291, -9.611, 3.178], [-3.145, -7.645, 3.178], [-3.145, -9.611, 3.178], [-3.145, -2.548, 3.178], [-3.145, -4.514, 3.178], [-6.291, -2.548, 3.178], [-6.291, -4.514, 3.178], [-3.145, -5.086, 4.994], [-3.145, -6.978, 4.994], [-6.291, -5.086, 4.994], [-6.291, -6.978, 4.994], [-3.145, -10.184, 4.994], [-6.291, -1.881, 4.994], [-6.291, -10.184, 4.994], [-3.145, -1.881, 4.994], [-4.718, -7.645, 5.894], [-4.719, -9.607, 5.906], [-7.862, -7.647, 5.893], [-7.866, -9.609, 5.906], [-1.571, -2.543, 5.897], [-1.571, -4.506, 5.898], [-4.719, -2.543, 5.899], [-4.72, -4.507, 5.9], [-7.856, -5.084, 7.699], [-4.718, -5.08, 7.703], [-1.576, 0.016, 7.72], [-4.724, 0.012, 7.722], [-7.857, -6.977, 7.715], [-4.714, -6.975, 7.719], [-1.57, -1.879, 7.724], [-4.723, -1.883, 7.727], [-3.138, -4.502, 8.594], [-6.298, -9.607, 8.623], [-3.138, -7.664, 8.597], [-6.291, -4.506, 8.624], [-3.142, -2.54, 8.612], [-6.285, -7.652, 8.608], [-3.153, -9.617, 8.64], [-6.295, -2.541, 8.632], [-3.156, -5.094, 10.377], [-3.106, -6.965, 10.413], [-6.27, -5.086, 10.43], [-3.151, -1.855, 10.437], [-6.281, -6.959, 10.444], [-3.158, 0.039, 10.458], [-6.284, -1.871, 10.475], [-0.013, 0.032, 10.492], [-4.697, -4.529, 11.25], [-1.585, -4.45, 11.271], [-7.87, -9.587, 11.3], [-4.747, -9.535, 11.3], [-4.679, -7.591, 11.331], [-7.838, -7.66, 11.344], [-4.704, -2.58, 11.359], [-1.587, -2.402, 11.414], [-1.839, -4.523, 13.077], [-4.208, -5.359, 13.361], [-7.841, -10.073, 13.464], [-5.321, -8.957, 13.483], [-3.303, -2.296, 13.59], [-6.748, -6.587, 13.592], [-2.9, -7.728, 13.595], [-0.905, -1.078, 13.632], [-5.838, -3.317, 13.7], [-4.814, -7.184, 15.367], [-7.238, -8.418, 15.373], [-2.832, -0.432, 15.393], [-3.44, -9.485, 15.403], [-2.422, -6.017, 15.433], [-5.222, -1.513, 15.431], [-1.412, -2.825, 15.463], [-3.828, -3.894, 15.488], [-6.253, -5.015, 15.518], [-0.84, -1.009, 17.36], [-7.827, -10.058, 17.404], [-5.377, -8.941, 17.359], [-1.9, -4.423, 17.491], [-5.738, -3.273, 17.418], [-3.286, -2.138, 17.397], [-2.94, -7.796, 17.365], [-6.791, -6.698, 17.415], [-4.349, -5.553, 17.442], [-5.21, -1.555, 19.367], [-2.759, -0.428, 19.38], [-3.472, -9.495, 19.358], [-6.269, -4.991, 19.377], [-3.826, -3.829, 19.377], [-1.361, -2.694, 19.374], [-7.315, -8.386, 19.39], [-4.863, -7.275, 19.373], [-2.418, -6.148, 19.409], [-0.843, -1.009, 21.306], [-7.824, -10.076, 21.358], [-5.38, -8.923, 21.383], [-1.886, -4.398, 21.382], [-5.735, -3.282, 21.316], [-3.29, -2.16, 21.361], [-2.943, -7.827, 21.402], [-6.787, -6.673, 21.351], [-4.333, -5.548, 21.307], [-5.188, -1.626, 23.268], [-2.783, -0.45, 23.273], [-3.449, -9.666, 23.367], [-6.272, -4.975, 23.307], [-3.783, -3.972, 23.382], [-1.379, -2.611, 23.373], [-7.331, -8.343, 23.33], [-4.866, -7.074, 23.384], [-2.406, -6.104, 23.312]]}, "structure_relaxed_in_r2scan": {"lattice_angstrom": [[-6.291, 0.0, 0.0], [-3.145, -10.195, 0.0], [0.622, 1.196, 41.107]], "species": ["Pt", "Pt", "Pt", "Pt", "Pt", "Pt", "Pt", "Pt", "Pt", "V", "V", "V", "V", "Ga", "Ga", "Ga", "Ga", "N", "N", "N", "N", "N", "N", "N", "N", "Al", "Al", "Al", "Al", "Ga", "Ga", "Ga", "Ga", "N", "N", "N", "N", "N", "N", "N", "N", "Al", "Al", "Al", "Al", "N", "N", "N", "N", "Ga", "Ga", "Ga", "Ga", "Al", "N", "Al", "N", "Al", "N", "Al", "N", "Ga", "N", "Ga", "N", "Ga", "N", "Ga", "N", "Al", "N", "Al", "N", "Al", "N", "Al", "N", "Ga", "N", "Ga", "N", "Ga", "N", "Ga", "N", "Al", "N", "Al", "N", "Al", "N", "Al", "N", "Ga", "N", "Ga", "N", "Ga", "N", "Ga", "N", "Al", "N", "Al", "N", "Al", "N", "Al", "N", "Ga", "N", "Ga", "N", "Ga", "N", "Ga", "N", "Al", "N", "Al", "N", "Al", "N", "Al", "N", "Ga", "N", "Ga", "N", "Ga", "N", "Ga", "N", "Al", "Al", "Al", "Al", "N", "N", "N", "N", "N", "N", "Ga", "N", "Ga", "Ga", "N", "Ga", "Al", "N", "Al", "N", "N", "Al", "N", "Al", "N", "N", "N", "N", "Ga", "Ga", "Ga", "Ga", "V", "Pt", "Pt", "Pt", "Pt", "Pt", "Pt", "Pt", "Pt", "V", "V", "V", "V", "V", "V", "V", "V", "V", "Pt", "Pt", "Pt", "Pt", "Pt", "Pt", "Pt", "Pt", "Pt", "V", "V", "V", "V", "V", "V", "V", "V", "V", "Pt", "Pt", "Pt", "Pt", "Pt", "Pt", "Pt", "Pt", "Pt", "V", "V", "V", "V", "V", "V", "V", "V", "V"], "cartesian_positions_angstrom": [[-6.335, -4.491, -16.101], [-5.986, -10.151, -16.151], [-3.549, -9.041, -16.086], [-3.896, -3.353, -15.959], [-2.484, -5.64, -15.933], [-5.309, -1.119, -15.896], [-7.374, -7.884, -15.94], [-4.88, -6.862, -15.182], [-1.526, -2.093, -15.046], [-7.888, -9.604, -14.052], [-4.706, -4.722, -13.987], [-1.564, -4.35, -13.963], [-4.708, -9.93, -13.965], [-3.057, -7.357, -13.46], [-6.408, -7.459, -13.352], [-6.004, -2.208, -13.348], [-3.367, -2.32, -13.338], [-6.299, -9.586, -13.042], [-3.148, -9.561, -13.022], [-6.275, -4.435, -13.013], [-3.132, -4.428, -12.979], [-3.152, -6.968, -11.454], [-6.309, -6.972, -11.433], [-6.271, -1.858, -11.396], [-3.157, -1.867, -11.399], [-3.157, 0.005, -11.257], [-6.293, -5.093, -11.254], [-6.29, 0.015, -11.245], [-3.145, -5.098, -11.241], [-4.721, -7.64, -10.527], [-7.881, -7.635, -10.504], [-1.569, -2.542, -10.519], [-4.717, -2.544, -10.465], [-4.727, -9.596, -10.397], [-7.866, -9.59, -10.387], [-1.57, -4.502, -10.386], [-4.722, -4.506, -10.382], [-4.721, -6.986, -8.673], [-7.869, -6.981, -8.662], [-1.573, -1.886, -8.665], [-4.718, -1.882, -8.638], [-1.576, 0.01, -8.597], [-7.864, -5.085, -8.59], [-4.721, -5.091, -8.589], [-4.72, 0.013, -8.589], [-3.149, -9.608, -7.701], [-6.292, -9.608, -7.7], [-3.147, -4.512, -7.698], [-6.292, -4.511, -7.696], [-6.293, -7.646, -7.742], [-3.151, -7.645, -7.739], [-3.141, -2.548, -7.732], [-6.296, -2.547, -7.732], [-3.146, -5.09, -5.891], [-3.146, -6.985, -5.915], [-6.291, -5.09, -5.891], [-6.291, -6.986, -5.917], [-3.146, -10.186, -5.892], [-6.292, -1.886, -5.91], [-6.29, -10.186, -5.892], [-3.144, -1.886, -5.911], [-4.718, -7.645, -4.994], [-4.718, -9.611, -4.994], [-7.864, -7.645, -4.994], [-7.864, -9.611, -4.994], [-1.573, -2.548, -4.994], [-1.573, -4.514, -4.994], [-4.718, -2.548, -4.994], [-4.718, -4.514, -4.994], [-1.573, -5.086, -3.178], [-7.864, -6.978, -3.178], [-4.718, -5.086, -3.178], [-4.718, -6.978, -3.178], [-7.864, -10.184, -3.178], [-4.718, -1.881, -3.178], [-4.718, -10.184, -3.178], [-1.573, -1.881, -3.178], [-3.145, -7.645, -2.27], [-3.145, -9.611, -2.27], [-6.291, -7.645, -2.27], [-6.291, -9.611, -2.27], [-6.291, -2.548, -2.27], [-6.291, -4.514, -2.27], [-3.145, -2.548, -2.27], [-3.145, -4.514, -2.27], [-6.291, -5.086, -0.454], [-6.291, -6.978, -0.454], [-3.145, -5.086, -0.454], [-3.145, -6.978, -0.454], [-6.291, -10.184, -0.454], [-3.145, -1.881, -0.454], [-3.145, -10.184, -0.454], [-6.291, -1.881, -0.454], [-7.864, -7.645, 0.454], [-7.864, -9.611, 0.454], [-4.718, -7.645, 0.454], [-4.718, -9.611, 0.454], [-4.718, -2.548, 0.454], [-4.718, -4.514, 0.454], [-1.573, -2.548, 0.454], [-1.573, -4.514, 0.454], [-4.718, -5.086, 2.27], [-4.718, -6.978, 2.27], [-1.573, -5.086, 2.27], [-7.864, -6.978, 2.27], [-4.718, -10.184, 2.27], [-1.573, -1.881, 2.27], [-7.864, -10.184, 2.27], [-4.718, -1.881, 2.27], [-6.291, -7.645, 3.178], [-6.291, -9.611, 3.178], [-3.145, -7.645, 3.178], [-3.145, -9.611, 3.178], [-3.145, -2.548, 3.178], [-3.145, -4.514, 3.178], [-6.291, -2.548, 3.178], [-6.291, -4.514, 3.178], [-3.145, -5.086, 4.994], [-3.145, -6.978, 4.994], [-6.291, -5.086, 4.994], [-6.291, -6.978, 4.994], [-3.145, -10.184, 4.994], [-6.291, -1.881, 4.994], [-6.291, -10.184, 4.994], [-3.145, -1.881, 4.994], [-4.719, -7.643, 5.907], [-4.719, -9.604, 5.896], [-7.863, -7.646, 5.905], [-7.866, -9.606, 5.896], [-1.571, -2.543, 5.907], [-1.572, -4.504, 5.89], [-4.72, -2.543, 5.909], [-4.719, -4.506, 5.895], [-7.862, -5.076, 7.709], [-4.723, -5.071, 7.718], [-1.58, 0.026, 7.725], [-4.73, 0.021, 7.725], [-7.867, -6.97, 7.712], [-4.724, -6.967, 7.717], [-1.569, -1.87, 7.716], [-4.726, -1.875, 7.721], [-3.139, -4.489, 8.596], [-6.304, -9.589, 8.607], [-3.15, -7.648, 8.62], [-6.299, -4.489, 8.617], [-3.143, -2.532, 8.618], [-6.297, -7.638, 8.626], [-3.156, -9.601, 8.626], [-6.296, -2.528, 8.65], [-3.164, -5.066, 10.406], [-3.132, -6.939, 10.416], [-6.283, -5.055, 10.445], [-3.144, -1.833, 10.414], [-6.309, -6.93, 10.439], [-3.168, 0.058, 10.454], [-6.283, -1.85, 10.478], [-0.024, 0.054, 10.492], [-4.708, -4.495, 11.242], [-1.588, -4.432, 11.305], [-7.879, -9.57, 11.289], [-4.759, -9.492, 11.254], [-4.711, -7.562, 11.357], [-7.869, -7.639, 11.37], [-4.682, -2.547, 11.377], [-1.592, -2.386, 11.434], [-1.844, -4.528, 13.138], [-4.232, -5.452, 13.45], [-7.812, -10.102, 13.474], [-5.3, -9.003, 13.491], [-3.272, -2.296, 13.595], [-6.729, -6.628, 13.574], [-2.86, -7.776, 13.625], [-0.88, -1.106, 13.658], [-5.779, -3.341, 13.676], [-4.8, -7.236, 15.341], [-7.211, -8.442, 15.361], [-2.804, -0.448, 15.407], [-3.416, -9.527, 15.427], [-2.37, -5.991, 15.398], [-5.197, -1.537, 15.391], [-1.396, -2.908, 15.411], [-3.783, -3.905, 15.476], [-6.253, -5.017, 15.499], [-0.832, -1.042, 17.344], [-7.814, -10.088, 17.372], [-5.357, -8.96, 17.357], [-1.875, -4.439, 17.471], [-5.719, -3.297, 17.409], [-3.273, -2.161, 17.39], [-2.915, -7.817, 17.347], [-6.77, -6.712, 17.382], [-4.322, -5.576, 17.405], [-5.176, -1.587, 19.329], [-2.736, -0.454, 19.336], [-3.45, -9.533, 19.31], [-6.236, -5.012, 19.332], [-3.804, -3.854, 19.338], [-1.35, -2.716, 19.348], [-7.298, -8.4, 19.35], [-4.858, -7.275, 19.332], [-2.399, -6.154, 19.364], [-0.83, -1.031, 21.286], [-7.812, -10.099, 21.3], [-5.363, -8.948, 21.331], [-1.863, -4.415, 21.329], [-5.719, -3.298, 21.283], [-3.278, -2.179, 21.306], [-2.929, -7.847, 21.311], [-6.768, -6.696, 21.298], [-4.312, -5.562, 21.273], [-5.18, -1.623, 23.235], [-2.784, -0.475, 23.221], [-3.398, -9.651, 23.299], [-6.245, -4.975, 23.242], [-3.727, -3.948, 23.304], [-1.427, -2.652, 23.322], [-7.354, -8.389, 23.251], [-4.875, -7.106, 23.294], [-2.388, -6.127, 23.226]]}}, {"contact_face": "(001)", "contact_strains_percent": [-0.0, -4.7], "area_angstrom2": 48.1, "formula": "Al24Ga27N51Pt27V25", "electron_barrier_eV": 2.06, "hole_barrier_eV": 2.12, "interface_energy_J_per_m2": 1.68, "rough_electron_barrier_at_the_opposite_face_eV": 1.24, "k_mesh": [4, 4, 1], "largest_force_eV_per_angstrom": 0.106, "relaxation_settled": true, "thickest_mixed_layer_angstrom": 0.0, "contact_atoms": 52, "contact_atoms_over_3.6_angstrom_from_the_semiconductors": 35, "structure_from_the_learned_potential": {"lattice_angstrom": [[3.145, 5.098, 0.0], [-6.291, 5.098, 0.0], [0.564, -1.268, 38.571]], "species": ["Pt", "Pt", "Pt", "Pt", "Pt", "Pt", "Pt", "V", "V", "V", "Ga", "Ga", "Ga", "N", "N", "N", "N", "N", "N", "Al", "Al", "Al", "Ga", "Ga", "Ga", "N", "N", "N", "Al", "N", "Al", "N", "Al", "N", "Ga", "N", "Ga", "N", "Ga", "N", "Al", "N", "Al", "N", "Al", "N", "Ga", "N", "Ga", "N", "Ga", "N", "Al", "N", "Al", "N", "Al", "N", "Ga", "N", "Ga", "N", "Ga", "N", "Al", "N", "Al", "N", "Al", "N", "Ga", "N", "Ga", "N", "Ga", "N", "Al", "N", "Al", "N", "Al", "N", "Ga", "N", "Ga", "N", "Ga", "N", "Al", "Al", "Al", "N", "N", "N", "N", "Ga", "Ga", "N", "N", "Ga", "Al", "N", "N", "Al", "Al", "N", "N", "N", "N", "Ga", "Ga", "Ga", "V", "Pt", "Pt", "Pt", "Pt", "Pt", "Pt", "V", "V", "V", "V", "V", "V", "V", "Pt", "Pt", "Pt", "Pt", "Pt", "Pt", "Pt", "V", "V", "V", "V", "V", "V", "V", "Pt", "Pt", "Pt", "Pt", "Pt", "Pt", "Pt", "V", "V", "V", "V", "V", "V", "V"], "cartesian_positions_angstrom": [[-4.384, 4.971, -13.413], [1.43, 5.762, -13.387], [-2.158, 6.5, -13.313], [0.541, 2.085, -13.221], [-0.787, 4.292, -13.2], [-3.486, 8.635, -12.537], [-3.047, 2.893, -12.396], [0.022, 0.522, -11.256], [-3.076, 5.272, -11.245], [0.008, 5.743, -11.234], [-1.753, 7.893, -10.688], [1.458, 2.72, -10.614], [-1.304, 2.781, -10.612], [-4.66, 5.704, -10.325], [-1.572, 5.769, -10.279], [1.587, 5.745, -10.274], [-1.598, 8.31, -8.744], [1.569, 3.209, -8.7], [-1.563, 3.229, -8.7], [-4.715, 5.089, -8.531], [1.576, 5.086, -8.51], [-1.568, 5.101, -8.506], [-0.006, 7.647, -7.793], [-3.149, 7.639, -7.762], [-0.001, 2.547, -7.742], [0.007, 0.583, -7.677], [-3.148, 5.677, -7.674], [0.005, 5.686, -7.671], [-3.146, 5.097, -5.864], [-3.149, 3.204, -5.952], [0.003, 0.002, -5.864], [-3.146, 8.304, -5.94], [0.001, 5.107, -5.861], [0.001, 3.213, -5.928], [-1.573, 7.647, -4.994], [-1.573, 5.681, -4.994], [1.573, 2.55, -4.994], [-4.718, 5.681, -4.994], [-1.573, 2.55, -4.994], [1.573, 5.681, -4.994], [-1.573, 5.109, -3.178], [-1.573, 3.217, -3.178], [-4.718, 5.109, -3.178], [-1.573, 8.314, -3.178], [1.573, 5.109, -3.178], [1.573, 3.217, -3.178], [-3.145, 2.55, -2.27], [0.0, 5.681, -2.27], [-3.145, 7.647, -2.27], [-3.145, 5.681, -2.27], [0.0, 2.55, -2.27], [0.0, 0.584, -2.27], [0.0, 5.109, -0.454], [0.0, 3.217, -0.454], [-3.145, 5.109, -0.454], [-3.145, 3.217, -0.454], [0.0, 0.012, -0.454], [-3.145, 8.314, -0.454], [-1.573, 2.55, 0.454], [1.573, 5.681, 0.454], [-1.573, 7.647, 0.454], [-1.573, 5.681, 0.454], [1.573, 2.55, 0.454], [-4.718, 5.681, 0.454], [1.573, 5.109, 2.27], [1.573, 3.217, 2.27], [-1.573, 5.109, 2.27], [-1.573, 3.217, 2.27], [-4.718, 5.109, 2.27], [-1.573, 8.314, 2.27], [0.0, 2.55, 3.178], [0.0, 0.584, 3.178], [-3.145, 2.55, 3.178], [0.0, 5.681, 3.178], [-3.145, 7.647, 3.178], [-3.145, 5.681, 3.178], [0.0, 0.012, 4.994], [-3.145, 8.314, 4.994], [0.0, 5.109, 4.994], [0.0, 3.217, 4.994], [-3.145, 5.109, 4.994], [-3.145, 3.217, 4.994], [1.574, 2.552, 5.893], [-4.716, 5.686, 5.901], [-1.574, 2.554, 5.898], [1.57, 5.688, 5.9], [-1.571, 7.647, 5.896], [-1.574, 5.684, 5.907], [-4.711, 5.105, 7.705], [1.565, 5.116, 7.706], [-1.573, 5.112, 7.72], [1.579, 3.22, 7.718], [-1.569, 8.31, 7.722], [-1.576, 3.218, 7.726], [0.002, 0.597, 8.591], [0.006, 2.555, 8.604], [-3.142, 7.633, 8.608], [-0.002, 5.69, 8.633], [-3.15, 5.673, 8.641], [-0.0, 7.65, 8.631], [-3.159, 10.215, 10.374], [-3.105, 8.337, 10.414], [-0.01, 3.231, 10.428], [-0.024, 5.114, 10.459], [-3.129, 5.114, 10.468], [-3.137, 3.222, 10.481], [-4.753, 5.796, 11.27], [1.584, 5.643, 11.277], [-1.579, 5.705, 11.317], [-1.55, 2.512, 11.358], [1.599, 2.76, 11.39], [-1.568, 7.636, 11.395], [-5.118, 5.822, 13.056], [2.095, 4.61, 13.389], [-1.582, 5.196, 13.517], [-0.119, 2.925, 13.589], [-3.02, 7.379, 13.659], [-3.919, 3.797, 13.67], [0.66, 6.726, 13.67], [0.204, 4.83, 15.466], [-1.992, 3.441, 15.474], [-0.644, 1.193, 15.485], [-2.534, 9.251, 15.495], [-1.163, 6.98, 15.492], [1.577, 2.685, 15.503], [-3.378, 5.585, 15.516], [-0.235, 3.033, 17.462], [-1.581, 5.219, 17.478], [-2.93, 7.406, 17.472], [2.01, 4.491, 17.48], [0.668, 6.673, 17.447], [-3.828, 3.76, 17.45], [-5.178, 5.945, 17.493], [0.209, 4.854, 19.449], [-1.13, 7.04, 19.447], [-2.48, 9.218, 19.451], [-0.693, 1.214, 19.452], [-2.04, 3.388, 19.446], [-3.382, 5.574, 19.45], [1.558, 2.67, 19.45], [-0.23, 3.034, 21.439], [-1.585, 5.214, 21.428], [-2.928, 7.4, 21.43], [2.011, 4.49, 21.424], [0.66, 6.674, 21.439], [-3.828, 3.764, 21.437], [-5.182, 5.946, 21.441], [0.186, 4.853, 23.405], [-1.149, 7.021, 23.429], [-2.491, 9.213, 23.376], [-0.699, 1.218, 23.418], [-1.996, 3.377, 23.41], [-3.396, 5.61, 23.418], [1.584, 2.659, 23.425]]}, "structure_relaxed_in_r2scan": {"lattice_angstrom": [[3.145, 5.098, 0.0], [-6.291, 5.098, 0.0], [0.577, -1.275, 38.556]], "species": ["Pt", "Pt", "Pt", "Pt", "Pt", "Pt", "Pt", "V", "V", "V", "Ga", "Ga", "Ga", "N", "N", "N", "N", "N", "N", "Al", "Al", "Al", "Ga", "Ga", "Ga", "N", "N", "N", "Al", "N", "Al", "N", "Al", "N", "Ga", "N", "Ga", "N", "Ga", "N", "Al", "N", "Al", "N", "Al", "N", "Ga", "N", "Ga", "N", "Ga", "N", "Al", "N", "Al", "N", "Al", "N", "Ga", "N", "Ga", "N", "Ga", "N", "Al", "N", "Al", "N", "Al", "N", "Ga", "N", "Ga", "N", "Ga", "N", "Al", "N", "Al", "N", "Al", "N", "Ga", "N", "Ga", "N", "Ga", "N", "Al", "Al", "Al", "N", "N", "N", "N", "Ga", "Ga", "N", "N", "Ga", "Al", "N", "N", "Al", "Al", "N", "N", "N", "N", "Ga", "Ga", "Ga", "V", "Pt", "Pt", "Pt", "Pt", "Pt", "Pt", "V", "V", "V", "V", "V", "V", "V", "Pt", "Pt", "Pt", "Pt", "Pt", "Pt", "Pt", "V", "V", "V", "V", "V", "V", "V", "Pt", "Pt", "Pt", "Pt", "Pt", "Pt", "Pt", "V", "V", "V", "V", "V", "V", "V"], "cartesian_positions_angstrom": [[-4.389, 4.935, -13.412], [1.421, 5.746, -13.401], [-2.162, 6.501, -13.314], [0.54, 2.056, -13.285], [-0.8, 4.273, -13.219], [-3.51, 8.632, -12.544], [-3.04, 2.883, -12.364], [0.05, 0.542, -11.268], [-3.07, 5.247, -11.258], [0.018, 5.696, -11.229], [-1.772, 7.896, -10.701], [1.417, 2.805, -10.623], [-1.273, 2.831, -10.608], [-4.642, 5.689, -10.332], [-1.577, 5.779, -10.269], [1.596, 5.737, -10.282], [-1.599, 8.314, -8.734], [1.57, 3.216, -8.674], [-1.56, 3.237, -8.674], [-4.715, 5.092, -8.541], [1.575, 5.093, -8.521], [-1.569, 5.107, -8.51], [-0.007, 7.653, -7.801], [-3.147, 7.643, -7.766], [-0.0, 2.551, -7.741], [0.008, 0.59, -7.676], [-3.151, 5.683, -7.669], [0.006, 5.696, -7.67], [-3.147, 5.098, -5.873], [-3.149, 3.204, -5.943], [0.002, 0.004, -5.875], [-3.145, 8.305, -5.929], [0.001, 5.11, -5.871], [0.001, 3.214, -5.915], [-1.573, 7.647, -4.994], [-1.573, 5.681, -4.994], [1.573, 2.55, -4.994], [-4.718, 5.681, -4.994], [-1.573, 2.55, -4.994], [1.573, 5.681, -4.994], [-1.573, 5.109, -3.178], [-1.573, 3.217, -3.178], [-4.718, 5.109, -3.178], [-1.573, 8.314, -3.178], [1.573, 5.109, -3.178], [1.573, 3.217, -3.178], [-3.145, 2.55, -2.27], [0.0, 5.681, -2.27], [-3.145, 7.647, -2.27], [-3.145, 5.681, -2.27], [0.0, 2.55, -2.27], [0.0, 0.584, -2.27], [0.0, 5.109, -0.454], [0.0, 3.217, -0.454], [-3.145, 5.109, -0.454], [-3.145, 3.217, -0.454], [0.0, 0.012, -0.454], [-3.145, 8.314, -0.454], [-1.573, 2.55, 0.454], [1.573, 5.681, 0.454], [-1.573, 7.647, 0.454], [-1.573, 5.681, 0.454], [1.573, 2.55, 0.454], [-4.718, 5.681, 0.454], [1.573, 5.109, 2.27], [1.573, 3.217, 2.27], [-1.573, 5.109, 2.27], [-1.573, 3.217, 2.27], [-4.718, 5.109, 2.27], [-1.573, 8.314, 2.27], [0.0, 2.55, 3.178], [0.0, 0.584, 3.178], [-3.145, 2.55, 3.178], [0.0, 5.681, 3.178], [-3.145, 7.647, 3.178], [-3.145, 5.681, 3.178], [0.0, 0.012, 4.994], [-3.145, 8.314, 4.994], [0.0, 5.109, 4.994], [0.0, 3.217, 4.994], [-3.145, 5.109, 4.994], [-3.145, 3.217, 4.994], [1.574, 2.554, 5.901], [-4.717, 5.689, 5.894], [-1.575, 2.556, 5.905], [1.572, 5.691, 5.893], [-1.572, 7.65, 5.905], [-1.575, 5.688, 5.899], [-4.718, 5.118, 7.711], [1.563, 5.127, 7.711], [-1.579, 5.125, 7.722], [1.577, 3.231, 7.713], [-1.574, 8.322, 7.722], [-1.578, 3.23, 7.721], [0.0, 0.611, 8.595], [0.004, 2.567, 8.608], [-3.147, 7.655, 8.627], [-0.007, 5.709, 8.612], [-3.157, 5.697, 8.629], [-0.003, 7.664, 8.639], [-3.178, 10.247, 10.403], [-3.12, 8.364, 10.429], [-0.001, 3.266, 10.41], [-0.026, 5.15, 10.452], [-3.137, 5.141, 10.464], [-3.14, 3.254, 10.468], [-4.758, 5.802, 11.293], [1.562, 5.71, 11.264], [-1.585, 5.728, 11.294], [-1.544, 2.572, 11.359], [1.581, 2.778, 11.407], [-1.562, 7.664, 11.415], [-5.071, 5.85, 13.101], [2.088, 4.54, 13.532], [-1.566, 5.155, 13.52], [-0.118, 2.893, 13.598], [-3.009, 7.325, 13.651], [-3.952, 3.765, 13.658], [0.665, 6.685, 13.627], [0.182, 4.816, 15.468], [-2.019, 3.388, 15.437], [-0.615, 1.179, 15.477], [-2.526, 9.222, 15.493], [-1.132, 6.969, 15.484], [1.591, 2.646, 15.507], [-3.384, 5.549, 15.493], [-0.233, 3.007, 17.446], [-1.576, 5.189, 17.456], [-2.925, 7.375, 17.468], [2.011, 4.463, 17.464], [0.672, 6.648, 17.432], [-3.826, 3.73, 17.441], [-5.175, 5.918, 17.494], [0.212, 4.835, 19.433], [-1.124, 7.018, 19.421], [-2.475, 9.194, 19.432], [-0.686, 1.187, 19.435], [-2.026, 3.367, 19.428], [-3.373, 5.552, 19.441], [1.561, 2.653, 19.432], [-0.227, 3.011, 21.402], [-1.582, 5.191, 21.404], [-2.924, 7.378, 21.402], [2.013, 4.467, 21.399], [0.663, 6.653, 21.425], [-3.822, 3.743, 21.405], [-5.18, 5.924, 21.406], [0.165, 4.82, 23.381], [-1.149, 7.006, 23.391], [-2.47, 9.205, 23.335], [-0.702, 1.19, 23.396], [-1.967, 3.378, 23.385], [-3.392, 5.586, 23.4], [1.591, 2.639, 23.405]]}}, {"contact_face": "(001)", "contact_strains_percent": [6.1, -6.8], "area_angstrom2": 64.1, "formula": "Al36Ga40N76Pt35V32", "electron_barrier_eV": 2.28, "hole_barrier_eV": 1.9, "interface_energy_J_per_m2": 1.51, "rough_electron_barrier_at_the_opposite_face_eV": 1.51, "k_mesh": [4, 4, 1], "largest_force_eV_per_angstrom": 0.117, "relaxation_settled": true, "thickest_mixed_layer_angstrom": 0.7, "contact_atoms": 67, "contact_atoms_over_3.6_angstrom_from_the_semiconductors": 45, "structure_from_the_learned_potential": {"lattice_angstrom": [[6.291, 5.098, 0.0], [-6.291, 5.098, 0.0], [-0.212, 1.925, 41.18]], "species": ["Pt", "Pt", "Pt", "Pt", "Pt", "Pt", "Pt", "Pt", "Pt", "Ga", "V", "V", "V", "Ga", "Ga", "V", "Ga", "N", "N", "N", "N", "N", "N", "N", "N", "Al", "Al", "Al", "Al", "Ga", "Ga", "Ga", "Ga", "N", "N", "N", "N", "N", "N", "N", "N", "Al", "Al", "Al", "Al", "N", "N", "N", "N", "Ga", "Ga", "Ga", "Ga", "Al", "N", "Al", "N", "Al", "N", "Al", "N", "Ga", "N", "Ga", "N", "Ga", "N", "Ga", "N", "Al", "N", "Al", "N", "Al", "N", "Al", "N", "Ga", "N", "Ga", "N", "Ga", "N", "Ga", "N", "Al", "N", "Al", "N", "Al", "N", "Al", "N", "Ga", "N", "Ga", "N", "Ga", "N", "Ga", "N", "Al", "N", "Al", "N", "Al", "N", "Al", "N", "Ga", "N", "Ga", "N", "Ga", "N", "Ga", "N", "Al", "N", "Al", "N", "Al", "N", "Al", "N", "Ga", "N", "Ga", "N", "Ga", "N", "Ga", "N", "Al", "Al", "Al", "Al", "N", "N", "N", "N", "N", "N", "N", "N", "Ga", "Ga", "Ga", "Ga", "Al", "N", "Al", "N", "Al", "Al", "N", "N", "N", "N", "N", "N", "Ga", "Ga", "Ga", "Ga", "V", "Pt", "Pt", "Pt", "Pt", "Pt", "Pt", "Pt", "Pt", "V", "V", "V", "V", "V", "V", "V", "V", "V", "Pt", "Pt", "Pt", "Pt", "Pt", "Pt", "Pt", "Pt", "Pt", "V", "V", "V", "V", "V", "V", "V", "V", "V", "Pt", "Pt", "Pt", "Pt", "Pt", "Pt", "Pt", "Pt", "Pt", "V", "V", "V", "V", "V", "V", "V", "V", "V"], "cartesian_positions_angstrom": [[-0.32, 4.962, -16.153], [0.132, 0.997, -16.135], [3.354, 5.545, -16.097], [-2.477, 6.663, -15.989], [-3.933, 4.437, -15.904], [1.179, 7.167, -15.846], [1.699, 3.247, -15.608], [-0.999, 8.789, -15.445], [-1.711, 2.832, -15.034], [-1.68, 5.179, -14.05], [-4.452, 6.115, -14.011], [1.516, 5.362, -13.991], [4.864, 5.564, -13.904], [2.826, 7.686, -13.376], [-0.002, 7.716, -13.353], [3.182, 3.099, -13.34], [0.121, 2.833, -13.295], [3.178, 5.369, -13.075], [0.192, 0.737, -13.035], [-0.019, 5.664, -13.023], [-3.051, 5.996, -12.916], [-3.174, 3.218, -11.488], [-0.0, 8.309, -11.46], [-0.01, 3.234, -11.382], [3.132, 3.214, -11.378], [0.039, 10.197, -11.281], [-3.135, 5.118, -11.258], [0.001, 5.104, -11.23], [3.148, 5.079, -11.208], [-1.596, 2.554, -10.51], [1.569, 7.661, -10.483], [-1.565, 7.63, -10.488], [1.559, 2.527, -10.466], [4.738, 5.685, -10.425], [1.58, 5.699, -10.392], [-4.709, 5.667, -10.381], [-1.567, 5.675, -10.379], [-1.586, 3.201, -8.676], [-1.568, 8.306, -8.673], [1.57, 8.304, -8.662], [1.569, 3.208, -8.656], [4.729, 5.104, -8.593], [1.573, 5.102, -8.578], [-4.715, 5.098, -8.572], [-1.573, 5.095, -8.574], [3.152, 5.676, -7.712], [-0.0, 0.583, -7.705], [0.001, 5.677, -7.702], [-3.144, 5.681, -7.7], [-0.008, 2.546, -7.73], [-3.143, 7.646, -7.728], [3.144, 7.639, -7.727], [-0.002, 7.641, -7.726], [0.001, 5.104, -5.882], [-0.002, 3.21, -5.918], [-3.145, 5.105, -5.883], [-3.146, 3.21, -5.917], [3.148, 5.105, -5.886], [3.146, 3.212, -5.917], [-0.0, 0.008, -5.884], [-0.001, 8.309, -5.917], [-1.573, 2.55, -4.994], [4.718, 5.681, -4.994], [1.573, 7.647, -4.994], [1.573, 5.681, -4.994], [1.573, 2.55, -4.994], [-4.718, 5.681, -4.994], [-1.573, 7.647, -4.994], [-1.573, 5.681, -4.994], [1.573, 5.109, -3.178], [1.573, 3.217, -3.178], [-1.573, 5.109, -3.178], [-1.573, 3.217, -3.178], [4.718, 5.109, -3.178], [-1.573, 8.314, -3.178], [-4.718, 5.109, -3.178], [1.573, 8.314, -3.178], [0.0, 2.55, -2.27], [0.0, 0.584, -2.27], [-3.145, 2.55, -2.27], [3.145, 5.681, -2.27], [3.145, 2.55, -2.27], [-3.145, 5.681, -2.27], [0.0, 7.647, -2.27], [0.0, 5.681, -2.27], [3.145, 5.109, -0.454], [3.145, 3.217, -0.454], [0.0, 5.109, -0.454], [0.0, 3.217, -0.454], [0.0, 0.012, -0.454], [0.0, 8.314, -0.454], [-3.145, 5.109, -0.454], [-3.145, 3.217, -0.454], [1.573, 2.55, 0.454], [-4.718, 5.681, 0.454], [-1.573, 2.55, 0.454], [4.718, 5.681, 0.454], [-1.573, 7.647, 0.454], [-1.573, 5.681, 0.454], [1.573, 7.647, 0.454], [1.573, 5.681, 0.454], [4.718, 5.109, 2.27], [-1.573, 8.314, 2.27], [1.573, 5.109, 2.27], [1.573, 3.217, 2.27], [-4.718, 5.109, 2.27], [1.573, 8.314, 2.27], [-1.573, 5.109, 2.27], [-1.573, 3.217, 2.27], [3.145, 2.55, 3.178], [-3.145, 5.681, 3.178], [0.0, 2.55, 3.178], [0.0, 0.584, 3.178], [0.0, 7.647, 3.178], [0.0, 5.681, 3.178], [-3.145, 2.55, 3.178], [3.145, 5.681, 3.178], [0.0, 0.012, 4.994], [0.0, 8.314, 4.994], [3.145, 5.109, 4.994], [3.145, 3.217, 4.994], [-3.145, 5.109, 4.994], [-3.145, 3.217, 4.994], [0.0, 5.109, 4.994], [0.0, 3.217, 4.994], [-1.572, 7.648, 5.896], [-1.572, 5.686, 5.9], [1.573, 2.553, 5.896], [-4.719, 5.687, 5.899], [1.573, 7.648, 5.896], [1.574, 5.685, 5.904], [-1.573, 2.552, 5.894], [4.718, 5.685, 5.904], [-4.712, 5.11, 7.705], [4.718, 5.108, 7.713], [-1.57, 5.113, 7.712], [1.572, 5.113, 7.717], [-1.576, 3.217, 7.718], [1.572, 8.314, 7.721], [-1.572, 8.315, 7.722], [1.57, 3.217, 7.725], [-3.144, 5.687, 8.611], [0.004, 0.582, 8.62], [-0.0, 5.691, 8.624], [3.15, 5.683, 8.629], [-0.008, 2.545, 8.607], [-3.145, 7.644, 8.61], [3.144, 7.644, 8.614], [0.001, 7.646, 8.615], [0.052, 10.207, 10.429], [-0.017, 3.244, 10.422], [-3.155, 5.116, 10.434], [-3.171, 3.226, 10.433], [3.128, 5.122, 10.445], [-0.002, 5.127, 10.452], [3.155, 3.24, 10.448], [-0.011, 8.32, 10.456], [-4.696, 5.757, 11.261], [1.569, 5.702, 11.293], [4.744, 5.74, 11.294], [-1.589, 5.659, 11.302], [1.557, 2.592, 11.309], [-1.583, 7.61, 11.355], [1.56, 7.64, 11.383], [-1.595, 2.72, 11.41], [4.99, 5.696, 13.096], [-1.937, 4.691, 13.393], [-4.108, 6.321, 13.471], [1.57, 5.168, 13.478], [0.771, 9.183, 13.565], [0.038, 2.845, 13.567], [3.726, 3.522, 13.589], [3.005, 7.445, 13.613], [-0.519, 6.882, 13.668], [1.872, 3.221, 15.376], [-3.674, 4.382, 15.39], [-0.191, 4.87, 15.4], [-2.381, 6.568, 15.4], [3.317, 5.472, 15.432], [0.468, 0.964, 15.437], [1.262, 7.081, 15.433], [-0.881, 8.862, 15.457], [-1.626, 2.721, 15.47], [-4.05, 6.317, 17.396], [3.632, 3.489, 17.379], [5.047, 5.752, 17.432], [-1.949, 4.624, 17.403], [-0.559, 6.888, 17.37], [0.853, 9.15, 17.399], [0.159, 2.926, 17.395], [1.546, 5.192, 17.387], [2.946, 7.453, 17.422], [-2.29, 6.623, 19.382], [-0.92, 8.849, 19.374], [0.502, 0.929, 19.379], [-0.191, 4.912, 19.381], [1.144, 7.172, 19.362], [-3.703, 4.344, 19.375], [1.925, 3.199, 19.377], [3.272, 5.465, 19.375], [-1.588, 2.646, 19.36], [-4.05, 6.317, 21.359], [3.642, 3.486, 21.405], [5.031, 5.748, 21.335], [-1.948, 4.623, 21.345], [-0.551, 6.889, 21.388], [0.847, 9.156, 21.38], [0.162, 2.92, 21.302], [1.547, 5.186, 21.402], [2.925, 7.454, 21.263], [-2.393, 6.618, 23.338], [-0.844, 8.916, 23.369], [0.447, 0.892, 23.362], [-0.246, 4.925, 23.361], [1.282, 7.16, 23.309], [-3.652, 4.369, 23.375], [1.843, 3.221, 23.344], [3.314, 5.433, 23.42], [-1.62, 2.601, 23.14]]}, "structure_relaxed_in_r2scan": {"lattice_angstrom": [[6.291, 5.098, 0.0], [-6.291, 5.098, 0.0], [-0.186, 1.936, 41.05]], "species": ["Pt", "Pt", "Pt", "Pt", "Pt", "Pt", "Pt", "Pt", "Pt", "Ga", "V", "V", "V", "Ga", "Ga", "V", "Ga", "N", "N", "N", "N", "N", "N", "N", "N", "Al", "Al", "Al", "Al", "Ga", "Ga", "Ga", "Ga", "N", "N", "N", "N", "N", "N", "N", "N", "Al", "Al", "Al", "Al", "N", "N", "N", "N", "Ga", "Ga", "Ga", "Ga", "Al", "N", "Al", "N", "Al", "N", "Al", "N", "Ga", "N", "Ga", "N", "Ga", "N", "Ga", "N", "Al", "N", "Al", "N", "Al", "N", "Al", "N", "Ga", "N", "Ga", "N", "Ga", "N", "Ga", "N", "Al", "N", "Al", "N", "Al", "N", "Al", "N", "Ga", "N", "Ga", "N", "Ga", "N", "Ga", "N", "Al", "N", "Al", "N", "Al", "N", "Al", "N", "Ga", "N", "Ga", "N", "Ga", "N", "Ga", "N", "Al", "N", "Al", "N", "Al", "N", "Al", "N", "Ga", "N", "Ga", "N", "Ga", "N", "Ga", "N", "Al", "Al", "Al", "Al", "N", "N", "N", "N", "N", "N", "N", "N", "Ga", "Ga", "Ga", "Ga", "Al", "N", "Al", "N", "Al", "Al", "N", "N", "N", "N", "N", "N", "Ga", "Ga", "Ga", "Ga", "V", "Pt", "Pt", "Pt", "Pt", "Pt", "Pt", "Pt", "Pt", "V", "V", "V", "V", "V", "V", "V", "V", "V", "Pt", "Pt", "Pt", "Pt", "Pt", "Pt", "Pt", "Pt", "Pt", "V", "V", "V", "V", "V", "V", "V", "V", "V", "Pt", "Pt", "Pt", "Pt", "Pt", "Pt", "Pt", "Pt", "Pt", "V", "V", "V", "V", "V", "V", "V", "V", "V"], "cartesian_positions_angstrom": [[-0.355, 4.95, -16.148], [0.151, 1.004, -16.072], [3.267, 5.526, -16.062], [-2.525, 6.674, -15.972], [-3.942, 4.403, -15.88], [1.122, 7.16, -15.905], [1.674, 3.264, -15.561], [-1.04, 8.808, -15.434], [-1.742, 2.809, -15.1], [-1.671, 5.205, -14.063], [-4.477, 6.075, -13.994], [1.53, 5.426, -13.985], [4.842, 5.609, -13.908], [2.8, 7.844, -13.416], [0.044, 7.764, -13.39], [3.196, 2.944, -13.375], [0.122, 2.85, -13.33], [3.205, 5.32, -13.077], [0.151, 0.762, -13.009], [-0.003, 5.699, -13.017], [-3.03, 6.016, -12.889], [-3.173, 3.244, -11.471], [0.001, 8.324, -11.449], [-0.006, 3.25, -11.387], [3.137, 3.199, -11.368], [0.031, 10.21, -11.28], [-3.133, 5.137, -11.252], [0.01, 5.118, -11.242], [3.154, 5.061, -11.228], [-1.592, 2.563, -10.532], [1.573, 7.667, -10.499], [-1.563, 7.637, -10.497], [1.561, 2.539, -10.48], [4.732, 5.696, -10.415], [1.592, 5.706, -10.392], [-4.713, 5.683, -10.372], [-1.555, 5.688, -10.367], [-1.582, 3.204, -8.67], [-1.566, 8.313, -8.659], [1.572, 8.307, -8.654], [1.57, 3.214, -8.646], [4.727, 5.112, -8.604], [1.577, 5.109, -8.591], [-4.716, 5.104, -8.583], [-1.569, 5.099, -8.584], [3.152, 5.681, -7.704], [0.001, 0.587, -7.699], [0.004, 5.681, -7.696], [-3.142, 5.683, -7.695], [-0.006, 2.549, -7.737], [-3.142, 7.648, -7.736], [3.146, 7.643, -7.735], [-0.001, 7.645, -7.732], [0.001, 5.105, -5.89], [-0.002, 3.21, -5.913], [-3.145, 5.106, -5.89], [-3.146, 3.21, -5.913], [3.147, 5.105, -5.894], [3.146, 3.21, -5.912], [-0.001, 0.009, -5.892], [0.0, 8.308, -5.911], [-1.573, 2.55, -4.994], [4.718, 5.681, -4.994], [1.573, 7.647, -4.994], [1.573, 5.681, -4.994], [1.573, 2.55, -4.994], [-4.718, 5.681, -4.994], [-1.573, 7.647, -4.994], [-1.573, 5.681, -4.994], [1.573, 5.109, -3.178], [1.573, 3.217, -3.178], [-1.573, 5.109, -3.178], [-1.573, 3.217, -3.178], [4.718, 5.109, -3.178], [-1.573, 8.314, -3.178], [-4.718, 5.109, -3.178], [1.573, 8.314, -3.178], [0.0, 2.55, -2.27], [0.0, 0.584, -2.27], [-3.145, 2.55, -2.27], [3.145, 5.681, -2.27], [3.145, 2.55, -2.27], [-3.145, 5.681, -2.27], [0.0, 7.647, -2.27], [0.0, 5.681, -2.27], [3.145, 5.109, -0.454], [3.145, 3.217, -0.454], [0.0, 5.109, -0.454], [0.0, 3.217, -0.454], [0.0, 0.012, -0.454], [0.0, 8.314, -0.454], [-3.145, 5.109, -0.454], [-3.145, 3.217, -0.454], [1.573, 2.55, 0.454], [-4.718, 5.681, 0.454], [-1.573, 2.55, 0.454], [4.718, 5.681, 0.454], [-1.573, 7.647, 0.454], [-1.573, 5.681, 0.454], [1.573, 7.647, 0.454], [1.573, 5.681, 0.454], [4.718, 5.109, 2.27], [-1.573, 8.314, 2.27], [1.573, 5.109, 2.27], [1.573, 3.217, 2.27], [-4.718, 5.109, 2.27], [1.573, 8.314, 2.27], [-1.573, 5.109, 2.27], [-1.573, 3.217, 2.27], [3.145, 2.55, 3.178], [-3.145, 5.681, 3.178], [0.0, 2.55, 3.178], [0.0, 0.584, 3.178], [0.0, 7.647, 3.178], [0.0, 5.681, 3.178], [-3.145, 2.55, 3.178], [3.145, 5.681, 3.178], [0.0, 0.012, 4.994], [0.0, 8.314, 4.994], [3.145, 5.109, 4.994], [3.145, 3.217, 4.994], [-3.145, 5.109, 4.994], [-3.145, 3.217, 4.994], [0.0, 5.109, 4.994], [0.0, 3.217, 4.994], [-1.572, 7.648, 5.907], [-1.572, 5.687, 5.892], [1.573, 2.552, 5.907], [-4.719, 5.688, 5.893], [1.573, 7.648, 5.907], [1.575, 5.686, 5.897], [-1.573, 2.55, 5.905], [4.718, 5.685, 5.897], [-4.713, 5.115, 7.715], [4.72, 5.111, 7.721], [-1.567, 5.116, 7.716], [1.577, 5.116, 7.724], [-1.572, 3.22, 7.714], [1.576, 8.317, 7.718], [-1.572, 8.316, 7.72], [1.572, 3.219, 7.72], [-3.14, 5.693, 8.6], [0.002, 0.591, 8.617], [0.005, 5.696, 8.608], [3.155, 5.692, 8.623], [-0.005, 2.549, 8.625], [-3.147, 7.648, 8.627], [3.15, 7.648, 8.63], [0.005, 7.65, 8.63], [0.052, 10.223, 10.445], [-0.013, 3.252, 10.423], [-3.145, 5.126, 10.441], [-3.159, 3.234, 10.434], [3.134, 5.141, 10.46], [0.005, 5.134, 10.452], [3.142, 3.26, 10.441], [-0.013, 8.336, 10.449], [-4.685, 5.772, 11.236], [1.569, 5.725, 11.273], [4.751, 5.74, 11.319], [-1.575, 5.685, 11.267], [1.556, 2.603, 11.359], [-1.596, 7.624, 11.349], [1.556, 7.66, 11.402], [-1.584, 2.739, 11.444], [4.966, 5.707, 13.146], [-1.961, 4.656, 13.466], [-4.105, 6.309, 13.511], [1.541, 5.162, 13.497], [0.801, 9.159, 13.547], [0.038, 2.827, 13.587], [3.715, 3.531, 13.559], [2.981, 7.417, 13.596], [-0.546, 6.87, 13.632], [1.873, 3.222, 15.356], [-3.686, 4.365, 15.368], [-0.189, 4.871, 15.371], [-2.382, 6.587, 15.382], [3.328, 5.471, 15.391], [0.4, 0.92, 15.391], [1.2, 7.131, 15.414], [-0.892, 8.86, 15.406], [-1.646, 2.672, 15.45], [-4.077, 6.314, 17.349], [3.624, 3.476, 17.348], [5.023, 5.748, 17.416], [-1.969, 4.622, 17.375], [-0.573, 6.879, 17.359], [0.83, 9.143, 17.357], [0.138, 2.921, 17.357], [1.536, 5.182, 17.361], [2.924, 7.451, 17.382], [-2.32, 6.605, 19.313], [-0.922, 8.853, 19.32], [0.489, 0.924, 19.324], [-0.205, 4.91, 19.316], [1.157, 7.171, 19.31], [-3.722, 4.333, 19.312], [1.898, 3.201, 19.309], [3.264, 5.457, 19.334], [-1.606, 2.645, 19.3], [-4.074, 6.32, 21.288], [3.622, 3.487, 21.304], [5.025, 5.739, 21.288], [-1.964, 4.626, 21.27], [-0.574, 6.887, 21.288], [0.842, 9.146, 21.306], [0.138, 2.919, 21.223], [1.528, 5.186, 21.341], [2.93, 7.445, 21.207], [-2.409, 6.603, 23.256], [-0.868, 8.92, 23.278], [0.445, 0.899, 23.287], [-0.254, 4.908, 23.268], [1.252, 7.161, 23.195], [-3.641, 4.349, 23.264], [1.84, 3.21, 23.243], [3.283, 5.447, 23.321], [-1.615, 2.616, 23.094]]}}], "notes_on_the_results": {"notes": ["in 1 of its 4 cells the two crystals have mixed, so the interface isn't abrupt: the barrier there is that of the mixed layer found, and not of the contact's own crystal and face, and the interface energy includes the heat of that reaction, as far as this thin cell and short search let it go", "the search could add or remove atoms at the chemical potentials given, as if from a reservoir, and the interface energy includes what that gained; had the two crystals been their only source, with pure elements left over or the alloy's proportions shifted, the same cells would give 1.76 J/m², or less if those elements reacted in turn"]}, "run_times": ["structure search with the learned potential PET-MAD, 6 runs (154 to 219 atoms): 850 to 1,411 s each on 16 vCPUs (AMD EPYC).", "r²SCAN relaxation in our DFT code, 4 runs (154 to 219 atoms): 221 to 597 s each on 16 vCPUs (AMD EPYC, Intel Xeon).", "r²SCAN single point in our DFT code (160 atoms): 2,889 s on 16 vCPUs (Intel Xeon).", "r²SCAN single point in our DFT code, 3 runs (154 to 219 atoms): 181 to 503 s each on 16 vCPUs (AMD EPYC, Intel Xeon)."]}